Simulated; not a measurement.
{"formula": "TiO2", "space_group": "Pbca", "property": "relaxed structure and formation energy", "method": {"name": "r²SCAN", "program": "dft", "known_error": "On oxides and halides in our tests, it missed measured formation enthalpies by 0.07 eV per atom and volumes by 1% on average. Its competing phases and elements may have used one too. Put on one zero, their energies agreed within 0.13 meV per atom in nine of ten, but about one magnetic run in fifty ended in another state."}, "notes": ["A learned potential took the relaxation's first steps, and DFT finished it. No distortion of lower symmetry was looked for, except any that an order of spins or orbitals brings, so the crystal may be unstable against one.", "The hull is built from a list of measured and predicted phases of these elements, in the same method. Most of those were relaxed by a learned potential and then loosely by DFT, which in a few left the potential's cell as it was.", "In our tests the cohesive energies of 22 transition metals missed by 0.4 eV per atom on average, and a compound carries its elements' errors in proportion.", "A label such as O1 counts that element's sites, in the structure's order.", "The formation energy is relative to ω-Ti (lower in r²SCAN than its usual form) and O₂ molecules.", "The gap in r²SCAN is typically 20 to 30% too narrow, by our tests."], "values": {"formation_energy_eV_per_atom": -3.322, "energy_above_hull_meV_per_atom": 0, "cohesive_energy_eV_per_atom": 6.78, "band_gap_eV": 2.74, "gap_is_direct": true, "least_direct_gap_eV": 2.74, "density_g_per_cm3": 4.12, "volume_Å3_per_atom": 10.72, "magnetic_order": "none", "dimensions_of_bonding": 3, "is_polar": false, "nearest_neighbours_Å": {"Ti–O": 1.86}, "neighbours": {"Ti": "6 O at 1.86 to 2.06 Å [TiO₆ octahedron, uneven bonds, angles 77 to 105°]", "O1": "3 Ti (1 at 1.92, 1 at 1.93 and 1 at 2.06 Å)", "O2": "3 Ti (1 at 1.86 and 2 at 2.00 Å)"}, "shortest_distances_of_other_pairs_Å": {"Ti–Ti": 2.95}, "lowest_mixture_of_other_formulas": [{"formula": "Ti9O17", "space_group": "P-1", "share_of_atoms": 0.963, "formation_energy_eV_per_atom": -3.296, "structure_is_from": "the Materials Project"}, {"formula": "O2", "space_group": "C2/m", "share_of_atoms": 0.037, "formation_energy_eV_per_atom": -0.028, "structure_is_from": "the Materials Project"}], "energy_above_that_mixture_meV_per_atom": -146}, "measured": ["Measured at an unlisted temperature: a = 5.145 Å, b = 9.184 Å and c = 5.447 Å (Wyckoff, Crystal Structures, volume 1, 1963; COD 9009087). The relaxed volume is the same. In the measured cell, the relaxed fractional coordinates put every atom within 0.02 Å of its measured place.", "Measured: band gap 3.2 eV (brookite, approximate).", "Measured: band gap 2.96 eV (brookite).", "Measured: band gap 3.0 eV (brookite).", "Measured on TiO2 (tetragonal): cohesive energy 1905 kJ/mol, or 6.581 eV per atom (atomization energy at 0 K).", "Measured on TiO2 (phase not stated): cohesive energy 6.47 eV per atom.", "Measured on TiO2 (rutile, P42/mnm): cohesive energy 458 kcal/mol, or 6.62 eV per atom.", "Measured: density 4.1 g/cm³ (brookite).", "Measured: density 4.123 g/cm³ (brookite, 298 K, X-ray cell volume).", "Measured: formation enthalpy -941.8 kJ/mol (brookite, 298 K).", "Measured: volume 10.72 Å³/atom (diffraction)."], "structure": {"cell": {"a": 5.135, "b": 9.189, "c": 5.454}, "sites": [["Ti", "8c", 0.1382, 0.129, 0.0944], ["O", "8c", 0.0353, 0.7302, 0.11], ["O", "8c", 0.1829, 0.5103, 0.3511]], "relaxed_in": "r²SCAN", "before_relaxation": {"source": "a measured one from the Crystallography Open Database", "space_group": "Pbca", "cell": {"a": 5.145, "b": 9.184, "c": 5.447}, "sites": [["Ti", "8c", 0.1371, 0.129, 0.0972], ["O", "8c", 0.0371, 0.7304, 0.113], ["O", "8c", 0.1824, 0.5101, 0.3514]]}}, "notes_on_the_results": {"notes": ["Through its 6 O, Ti shares edges with 3 Ti, and corners with 6 Ti (Ti–O–Ti 124 to 159°).", "Another structure of this formula, a measured one (COD 7206075) in space group I4_1/amd, lies 5 meV per atom below the crystal, which counts as a tie, and its volume is about 6% larger.", "Another structure of this formula, a measured one (COD 9001681) in space group P4_2/mnm, lies 10 meV per atom above the crystal.", "The relaxed crystal is itself among the listed phases, one from the Materials Project, and the Materials Project or the COD lists a sample in its space group.", "This formula's usual form at room temperature is the measured one in space group P4_2/mnm, though that isn't the lowest in this calculation.", "No moments survive from a start with parallel spins.", "The band gap is direct, at Γ."]}, "run_times": {"relaxation_and_ground_state": ["r²SCAN single point, 2 runs (24 atoms): 13 s (150 k-points) and 14 s (36 k-points, spin-polarised) on 4 vCPUs (AMD EPYC).", "r²SCAN relaxation (24 atoms, 36 k-points, 6 steps): 9 s on 16 vCPUs (AMD EPYC).", "r²SCAN single point with band energies (24 atoms, 36 k-points, bands at 70 k-points): 9 s on 16 vCPUs (AMD EPYC).", "r²SCAN single point with band energies (24 atoms, 36 k-points, bands at 4 k-points): 7 s on 4 vCPUs (AMD EPYC).", "Together these used 7.1 vCPU-minutes."]}}